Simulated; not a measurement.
{"formula": "CsPbInBr6", "space_group": "P312", "property": "relaxed structure and formation energy", "method": {"name": "r²SCAN+rVV10", "program": "dft"}, "notes": ["A learned potential took the relaxation's first steps, and DFT finished it. No distortion of lower symmetry was looked for, except any that an order of spins or orbitals brings, so the crystal may be unstable against one.", "The values with spin–orbit coupling rest on a further run, with no atom moved. All the others leave it out. In our tests on four compounds of Pb, formation energies lay 0.12 eV per atom below measured enthalpies on average without the coupling, and 0.03 below with it.", "The hull is built from a list of measured and predicted phases of these elements, in the same method. Most of those were relaxed by a learned potential and then loosely by DFT, which in a few left the potential's cell as it was.", "Without spin–orbit coupling, which lowers free atoms of Tl, Pb, Bi and Po, the cohesive energy is too high.", "The formation energy is relative to bcc Cs, fcc Pb, fcc In and solid Br₂.", "Our list of phases has no other structure of this formula, so none was compared.", "Without spin–orbit coupling, the gap in r²SCAN+rVV10 of a halide of Tl or Pb is typically about 10% too narrow."], "values": {"formation_energy_eV_per_atom": -1.232, "energy_above_hull_meV_per_atom": 66, "cohesive_energy_eV_per_atom": 2.94, "band_gap_eV": 2.96, "gap_is_direct": false, "least_direct_gap_eV": 3.17, "density_g_per_cm3": 4.2, "volume_Å3_per_atom": 41.01, "magnetic_order": "none", "formation_energy_with_spin_orbit_eV_per_atom": -1.198, "band_gap_with_spin_orbit_eV": 2.87, "least_direct_gap_with_spin_orbit_eV": 3.09, "dimensions_of_bonding": 3, "is_polar": false, "nearest_neighbours_Å": {"In–Br": 2.69, "Pb–Br": 3.02, "Cs–Br": 3.55}, "neighbours": {"Cs": "6 Br at 3.55 Å [CsBr₆ octahedron, angles 85 to 100°]", "Pb": "6 Br at 3.02 Å [PbBr₆ octahedron, angles 77 to 96°]", "In": "6 Br at 2.69 Å [InBr₆ octahedron, angles 88 to 96°]", "Br": "1 In at 2.69 Å, 1 Pb at 3.02 Å (In–Br–Pb 98°) and 1 Cs at 3.55 Å"}, "lowest_mixture_of_other_formulas": [{"formula": "Cs3In2Br9", "space_group": "P6_3/mmc", "share_of_atoms": 0.518, "formation_energy_eV_per_atom": -1.537, "structure_is_from": "Alexandria"}, {"formula": "PbBr2", "space_group": "Pnma", "share_of_atoms": 0.333, "formation_energy_eV_per_atom": -1.055, "structure_is_from": "the Materials Project"}, {"formula": "InBr3", "space_group": "C2/m", "share_of_atoms": 0.148, "formation_energy_eV_per_atom": -1.007, "structure_is_from": "the Materials Project"}], "energy_above_that_mixture_meV_per_atom": 66}, "structure": {"cell": {"a": 7.465, "c": 7.647}, "sites": [["Cs", "1a", 0, 0, 0], ["Pb", "1d", "1/3", "2/3", 0.5], ["In", "1f", "2/3", "1/3", 0.5], ["Br", "6l", 0.3869, 0.0333, 0.7093]], "relaxed_in": "r²SCAN+rVV10", "before_relaxation": {"source": "a calculated one from the Alexandria database", "space_group": "P312", "cell": {"a": 7.613, "c": 7.879}, "sites": [["Cs", "1a", 0, 0, 0], ["Pb", "1d", "1/3", "2/3", 0.5], ["In", "1f", "2/3", "1/3", 0.5], ["Br", "6l", 0.3896, 0.0328, 0.705]]}}, "notes_on_the_results": {"notes": ["Through its 6 Br, Pb shares edges with 3 In. Through its 6 Br, In shares edges with 3 Pb. That count leaves out Cs.", "No moments survive from a start with parallel spins.", "The band gap is indirect, from a point near k = (0.33, 0.33, 0.33) to Γ. The least direct gap lies at a point near k = (0.13, 0.07, 0). Here k is in the reciprocal axes of the conventional cell."], "on_the_method": {"known_error": "On compounds with a large volume per atom in our tests, it missed measured formation enthalpies by 0.06 eV per atom and volumes by 1.7% on average. Its competing phases and elements may have used any of our builds. Put on one zero, their energies agreed within 0.13 meV per atom in nine of ten, but about one magnetic run in fifty ended in another state."}}, "run_times": {"relaxation_and_ground_state": ["The learned potential PET-MAD, first guess at the structure, which DFT may not use (9 atoms): 10 s on 4 vCPUs (AMD EPYC).", "r²SCAN+rVV10 single point, 2 runs (9 atoms, 3×3×3 k-mesh): 4 s and 17 s (spin-polarised) on 4 vCPUs.", "r²SCAN+rVV10 relaxation (9 atoms, 3×3×3 k-mesh, 7 steps): 23 s on 4 vCPUs (Intel Xeon).", "r²SCAN+rVV10 relaxation (9 atoms, 5×5×5 k-mesh, 2 steps): 4 s on 16 vCPUs (AMD EPYC).", "r²SCAN+rVV10 single point with band energies, 2 runs (9 atoms, 3×3×3 k-mesh): 8 s (bands at 20 k-points) and 11 s (bands at 39 k-points) on 4 vCPUs (AMD EPYC).", "r²SCAN+rVV10+SOC single point with band energies (9 atoms, 3×3×3 k-mesh, bands at 12 k-points): 10 s on 16 vCPUs (Intel Xeon).", "Together these used 8.6 vCPU-minutes."]}}